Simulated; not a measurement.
{"formula": "La5GaSe8", "space_group": "I-4", "property": "piezoelectric response", "method": {"name": "r²SCAN+rVV10, from the Berry phases and stresses of strained cells, the Born charges and the vibrations at Γ, at 0 K, with the response to a field in r²SCAN", "program": "dft", "known_error": "In our tests of r²SCAN on three crystals like wurtzite, d₃₃ was 2 to 20% from the measured one, and a soft crystal's coefficients, or those whose electrons' and atoms' parts largely cancel, can be much further off."}, "notes": ["The coefficients are the independent ones of one domain, in Voigt's notation, with x along a and y in the plane of a and b. e is for a held strain, and d for a free crystal. Both change sign in the inverted crystal.", "The remaining notes are on the crystal's structure and ground state.", "The gap in r²SCAN+rVV10 is typically 20 to 30% too narrow, by our tests."], "values": {"largest_longitudinal_e_C_per_m2": 0.72, "largest_longitudinal_d_pC_per_N": 14.2, "largest_shear_d_pC_per_N": 31.6, "size_of_hydrostatic_d_pC_per_N": 0.0, "largest_longitudinal_g_mV_m_per_N": 50.4, "largest_thickness_coupling_k2_percent": 1.9, "largest_shear_thickness_coupling_k2_percent": 8.0, "largest_clamped_film_e31f_C_per_m2": 1.04, "largest_harvesting_figure_GPa": 3.9, "e_C_per_m2": {"e14": -0.43, "e15": -0.66, "e31": -0.1, "e36": -0.37}, "d_pC_per_N": {"d14": -17.5, "d15": -26.4, "d31": -0.4, "d36": -15.8}, "elastic_constants_GPa": {"C11": 118, "C12": 31.2, "C13": 36.6, "C33": 124, "C44": 24.8, "C66": 23.0, "C16": 3.9}}, "structure": {"cell": {"a": 9.078, "c": 9.039}, "sites": [["La", "2a", 0, 0, 0], ["La", "8g", 0.1309, 0.2482, 0.6206], ["Ga", "2c", 0, 0.5, 0.25], ["Se", "8g", 0.0747, 0.1718, 0.2983], ["Se", "8g", 0.0754, 0.321, 0.9409]], "relaxed_in": "r²SCAN+rVV10", "starting_structure": "a calculated one from the Alexandria database"}, "ground_state": {"method": "r²SCAN+rVV10", "program": "dft", "energy_above_hull_meV_per_atom": 37, "magnetic_order": "none"}, "notes_on_the_results": {"notes": ["The longitudinal e is largest in size along (x, y, z) = (−0.29, 0.76, 0.58), at +0.72 C/m². Of that, +0.12 comes from the electrons with the atoms held, and +0.60 from the atoms' shifts, to which the vibration at 52 cm⁻¹ (68% Ga, 18% Se and 15% La, by kinetic energy) gives +0.46.", "A plate's most nearly longitudinal thickness vibration has a coupling k² of up to 1.9%, with the plate's normal along (x, y, z) = (−0.32, 0.73, 0.61). Along it, the static permittivity with the cell held is 29.7, and the stiffness against stretching is 101 GPa. A shear thickness vibration's k² is up to 8.0%, with the normal along (x, y, z) = (−0.29, 0.96, 0.00). Its motion is along (x, y, z) = (0.00, 0.00, 1.00), with an e of 0.79 C/m² in size and a stiffness at zero field of 24.8 GPa. The static permittivity along that normal is 32.1.", "In a film that its substrate holds in the plane, the transverse coefficient e₃₁,f, which is the charge on its faces for a stretch in the plane, is up to 1.04 C/m² in size, with the film's normal along (x, y, z) = (0.74, 0.50, 0.46). With that normal, e₃₁,f is +1.04 C/m² for a stretch along (x, y, z) = (−0.61, 0.20, 0.77), against +0.14 for one across that. Of the +1.04, +0.15 comes from the electrons with the atoms held, and +0.89 from the atoms' shifts, to which the vibration at 52 cm⁻¹ (68% Ga, 18% Se and 15% La, by kinetic energy) gives +0.78. The harvesting figure e₃₁,f²/ε is up to 3.9 GPa, with the normal along (x, y, z) = (0.73, 0.48, 0.48), where e₃₁,f is 1.03 C/m² in size and the film's relative permittivity is 31.3.", "In size, the largest longitudinal d is 14.2 pC/N, along (x, y, z) = (−0.30, 0.76, 0.58). The largest voltage coefficient g of a plate with electrodes on its faces, which is d over the free crystal's permittivity, both along its normal, is 50.4 mV m/N, along (x, y, z) = (−0.29, 0.73, 0.61). The largest shear coefficient of any cut is 31.6 pC/N in size, with the field along (x, y, z) = (0.47, 0.88, 0.00), and the shear in the plane normal to the field. The crystal isn't polar, so an equal pressure on all sides gives no polarisation."]}, "run_times": {"this_property": ["r²SCAN+rVV10 finite-difference Γ-point phonons with their ground state (14 atoms, 45 k-points): 86 s on 16 vCPUs (AMD EPYC).", "r²SCAN DFPT permittivity and Born charges with their ground state (14 atoms, 45 k-points, further k-points of its own for the field's response): 50 s on 16 vCPUs (Intel Xeon).", "r²SCAN+rVV10 single point with Berry-phase polarisation, 5 runs (14 atoms, 5×5×5 k-mesh): 20 to 57 s each on 16 vCPUs (Intel Xeon), summing to 3.2 min.", "Together these used 88 vCPU-minutes."]}}